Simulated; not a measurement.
{"property": "core-level binding energies and their shifts (XPS)", "surface": "β-Si₃N₄(0001) with 6.0 NH₂ and 6.0 NH per nm²", "species": "What this step leaves on the surface.", "step": "First ligand exchange, on β-Si₃N₄(0001) with 6.0 NH₂ and 6.0 NH per nm²: SiMe₂(NMe₂)₂ binds at N–H and loses Me as CH₄", "equation": "N–H* + SiMe₂(NMe₂)₂ → N–SiMe(NMe₂)₂* + CH₄", "notation": "A star marks what is bound to the surface. Me is methyl and NMe₂ is dimethylamido.", "molecules": ["SiMe₂(NMe₂)₂, bis(dimethylamino)dimethylsilane", "CH₄, methane"], "structure_from": "r²SCAN+rVV10 in our DFT code relaxed it, after a search with a learned potential. In that functional the step's energy is -1.12 eV, where a negative one is downhill. That doesn't show that the step occurs, and the product may have lower forms.", "series": ["Core levels after a step on several surfaces: SiMe₂(NMe₂)₂ binds at X–H and loses Me as CH₄, changing the surface", "Core levels after a step on β-Si₃N₄(0001) with 6.0 NH₂ and 6.0 NH per nm²: a precursor of Si binds at N–H and loses Me as CH₄, changing the rest of the precursor", "Core levels after a step on β-Si₃N₄(0001) with 6.0 NH₂ and 6.0 NH per nm²: SiMe₂(NMe₂)₂ binds at N–H and loses L as HL, changing which ligand L reacts"], "slab": "The slab was cut from the bulk crystal, with five atomic planes. Its lowest layers are held at the bulk's places, and their cut bonds are capped with H. Its top was annealed with the learned potential PET-MAD-S 1.6, and r²SCAN+rVV10 then chose among several forms. Here its cell has 46 Si, 71 N, 59 H and 5 C in all, on 1.50 nm², which makes 0.67 of the added species per nm². The crystal's own narrow channels run straight through the slab, to its held back.", "definition": "A binding energy is the energy that takes one electron out of that atom's core shell, with the other electrons relaxed and the nuclei held, as in the main line of an X-ray photoelectron spectrum (XPS). It counts from the clean face's vacuum level, with the substrate's own lines held where they are on the clean face, as spectra are aligned in practice. A measured spectrum counts from the sample's Fermi level, and so lies several eV lower, so it's the distances between the lines here, the substrate's included, that compare with one. A shift is this line less the other, so that a positive one is a higher binding energy. Its initial-state part is the change in the depth of the shell's Kohn–Sham level without a hole, and its final-state part is the rest, which is negative where the hole is better screened. Satellites, multiplets and vibrations are left out.", "method": "Plane-wave PAW DFT in VASP 6.6.1, in r²SCAN, HSE06 and PBEsol, all on that one structure, with a cutoff of 450 eV, real-space projectors, Gaussian smearing of 0.05 eV, the Γ point, and the Coulomb kernel cut off across the vacuum. The PAW files are Si_GW, N_GW, H and C. Each energy is the difference of two self-consistent total energies, with and without the hole (ΔSCF). The hole is spherical and has no spin, and the rest of the core is frozen. The runs have no spin. The electron leaves the slab. Our own classical correction turns the thin slab, with a hole in every cell, into a thick solid with one hole. It treats the hole as a charge in a layered dielectric (after Komsa and Pasquarello, Phys. Rev. Lett. 110, 095505, 2013), whose permittivity is the slab's own answer to a field in r²SCAN. With a hole the bands' fillings are held, with few or no empty bands, so VASP's warnings of too few bands and of their order are expected. The energy is minimised until a step gains under 3 meV, or for at most 16 steps (twice, if those still gain over 30), in PBEsol from the ground state's orbitals, and then in each other functional from the last one's. That aims at the state which grows out of the ground state, though where the hole pulls an empty level down, electrons can drift into it. Charges are Bader's, from critic2, and count the hole's own. They're only a rough guide to a shift, since a hole makes its atom's basin swell, and the border between two atoms of one element moves easily. So a species' gain of Bader electrons overstates what the hole draws from the slab, most of all where its atom is bonded to the surface. A bond here is a distance within about 0.4 Å of the sum of two covalent radii. For H that is 0.3 Å, so a line's fragment may be named without an H that bridges to the surface.", "scale": "The calculation gives only differences, so each functional is made to match one measured line of each element, which no shift depends on: Si 2p3/2 at 107.1 eV in SiH4 gas (our estimate from the 107.3 eV that Ozaki et al., 2016 give for Si 2p, which we take for the doublet's centre); N 1s at 405.52 eV in NH3 gas (as given by Jana and Herbert, 2023); C 1s at 290.84 eV in CH4 gas (as given by Wang and Chong, 2025).", "known_errors": "Our lab check was on OH, water and small molecules on oxides, half of them on TiO₂. r²SCAN missed 14 measured shifts between two lines of one element in one sample by 0.30 eV on average, or 11% of their mean size (HSE06 by 0.31 eV and PBEsol by 0.29 eV), and by 1.1 at most, and had the right sign in 14 of the 14 of 0.2 eV or more. It missed 4 distances between lines of unlike elements by 0.34 eV on average, or 0.16% (HSE06 by 0.26 eV and PBEsol by 0.53 eV), and by 0.5 at most. That met our own marks. It had no case like this one, with such a species on this sort of substrate, so these values' errors may be larger. On the molecules by which we chose the PAW files, r²SCAN's shifts differed on average from those of all-electron PySCF, whose whole core relaxes, by 0.18 eV for Si (7%; 6 molecules; 0.11 eV in the final-state part alone), 0.04 eV for N (1%; 8 molecules; 0.02 eV in the final-state part alone) and 0.05 eV for C (1%; 10 molecules; 0.03 eV in the final-state part alone). In tests on a few insulators and semiconductors, a line moved by 0.03 eV on average and 0.16 at most with the holes twice as far apart, at the same coverage (21 holes, in PBEsol); by 0.03 eV on average and 0.10 at most with a thicker slab (9 holes, in PBEsol); by 0.01 eV on average and 0.08 at most with a finer k-mesh (15 holes, in PBEsol); by 0.03 eV on average and 0.13 at most with a cutoff of 600 eV and exact projectors (9 holes, in r²SCAN). Between our thin slabs of one compound, the distance of the substrate's own lines from each other varies by up to about 0.4 eV (0.7 in SrTiO₃). No shift of a surface species from a free molecule was checked against measurements, and such a one also has the error of the face's vacuum level. The lines are for this coverage, and include the field of the species in the other cells. In three PBEsol tests outside metals, a quarter of the coverage moved a line by 0.14 to 0.37 eV, or 14 to 27% of the species' change to the vacuum level. A line also depends on its structure: bonds 0.02 Å shorter moved one molecule's Hf 4f by 0.22 eV.", "substrate": {"about": "Its own lines are of a hole on one atom near the clean slab's middle, which is only 4 Å under its outermost atoms, moved by their initial-state shifts to the mean of that element's atoms there.", "binding_energy_eV": {"Si 2p3/2": {"r²SCAN": 104.67, "HSE06": 104.68, "PBEsol": 104.55}, "N 1s": {"r²SCAN": 400.42, "HSE06": 400.44, "PBEsol": 400.55}}, "standard_deviation_of_those_atoms'_levels_in_r²SCAN_eV": {"Si": 0.05, "N": 0.1}, "electronic_permittivity_in_the_slab's_middle_in_r²SCAN": 4.1, "change_of_the_vacuum_level_from_the_clean_face's_in_r²SCAN_eV": 0.13}, "lines": [{"line": "Si 2p3/2", "atom": "Si1", "which_is": "Si in C5H15N2Si, bonded to 2 N and C, and to N of the surface", "atoms_like_it_with_itself": 1, "bond_lengths_ang": {"N": [1.74, 1.74], "C": [1.87], "surface N": [1.72]}, "height_over_the_clean_face's_outermost_heavy_atom_ang": 1.7, "binding_energy_eV": {"r²SCAN": 105.03, "HSE06": 105.04, "PBEsol": 104.93}, "shifts": [{"from": "the substrate's own line", "eV": {"r²SCAN": 0.36, "HSE06": 0.37, "PBEsol": 0.38}, "initial-state_part_in_r²SCAN_eV": -0.04, "final-state_part_in_r²SCAN_eV": 0.4}, {"from": "free SiMe2(NMe2)2's Si bonded to 2 N and 2 C", "eV": {"r²SCAN": -0.91, "HSE06": -0.93, "PBEsol": -0.98}, "initial-state_part_in_r²SCAN_eV": 0.01, "final-state_part_in_r²SCAN_eV": -0.92}], "in_r²SCAN": {"bader_charge_without_and_with_the_hole_e": [3.01, 2.78], "species'_gain_of_bader_electrons_with_the_hole": 0.31, "correction_for_the_hole's_images_already_included_eV": 2.41}}, {"line": "N 1s", "atom": "N2", "which_is": "N in C5H15N2Si, bonded to 2 C and Si", "atoms_like_it_with_itself": 2, "bond_lengths_ang": {"C": [1.44, 1.45], "Si": [1.74]}, "height_over_the_clean_face's_outermost_heavy_atom_ang": 2.6, "binding_energy_eV": {"r²SCAN": 402.49, "HSE06": 402.5, "PBEsol": 402.62}, "shifts": [{"from": "the substrate's own line", "eV": {"r²SCAN": 2.07, "HSE06": 2.07, "PBEsol": 2.07}, "initial-state_part_in_r²SCAN_eV": 1.21, "final-state_part_in_r²SCAN_eV": 0.86}, {"from": "free SiMe2(NMe2)2's N bonded to 2 C and Si", "eV": {"r²SCAN": -1.16, "HSE06": -1.18, "PBEsol": -1.19}, "initial-state_part_in_r²SCAN_eV": -0.31, "final-state_part_in_r²SCAN_eV": -0.85}], "in_r²SCAN": {"bader_charge_without_and_with_the_hole_e": [-1.53, -1.31], "species'_gain_of_bader_electrons_with_the_hole": 0.1, "range_of_the_like_atoms'_initial-state_shifts_from_this_one_eV": [0.0, 0.22], "correction_for_the_hole's_images_already_included_eV": 2.51}}, {"line": "C 1s", "atom": "C3", "which_is": "C in C5H15N2Si, bonded to 3 H and Si", "atoms_like_it_with_itself": 1, "bond_lengths_ang": {"H": [1.09, 1.09, 1.09], "Si": [1.87]}, "height_over_the_clean_face's_outermost_heavy_atom_ang": 2.2, "binding_energy_eV": {"r²SCAN": 288.23, "HSE06": 288.23, "PBEsol": 288.25}, "shifts": [{"from": "free SiMe2(NMe2)2's C bonded to 3 H and Si", "eV": {"r²SCAN": -1.35, "HSE06": -1.36, "PBEsol": -1.39}, "initial-state_part_in_r²SCAN_eV": -0.37, "final-state_part_in_r²SCAN_eV": -0.98}], "in_r²SCAN": {"bader_charge_without_and_with_the_hole_e": [-0.76, -1.41], "species'_gain_of_bader_electrons_with_the_hole": 0.11, "correction_for_the_hole's_images_already_included_eV": 2.44}}, {"line": "C 1s", "atom": "C4", "which_is": "C in C5H15N2Si, bonded to 3 H and N", "atoms_like_it_with_itself": 4, "bond_lengths_ang": {"H": [1.09, 1.1, 1.1], "N": [1.45]}, "height_over_the_clean_face's_outermost_heavy_atom_ang": 2.4, "binding_energy_eV": {"r²SCAN": 289.83, "HSE06": 289.84, "PBEsol": 289.78}, "shifts": [{"from": "free SiMe2(NMe2)2's C bonded to 3 H and N", "eV": {"r²SCAN": -1.2, "HSE06": -1.21, "PBEsol": -1.24}, "initial-state_part_in_r²SCAN_eV": -0.23, "final-state_part_in_r²SCAN_eV": -0.97}], "in_r²SCAN": {"bader_charge_without_and_with_the_hole_e": [0.39, -0.76], "species'_gain_of_bader_electrons_with_the_hole": 0.09, "range_of_the_like_atoms'_initial-state_shifts_from_this_one_eV": [-0.01, 0.21], "correction_for_the_hole's_images_already_included_eV": 2.47}}, {"line": "N 1s", "atom": "N5", "which_is": "surface N bonded to H and Si, and to Si of the species", "atoms_like_it_with_itself": 1, "bond_lengths_ang": {"H": [1.02], "Si": [1.74], "species Si": [1.72]}, "hydrogen_bonds": ["accepted from N, 2.36 Å from the H", "donated to N, 1.99 Å from the H"], "height_over_the_clean_face's_outermost_heavy_atom_ang": 0.1, "binding_energy_eV": {"r²SCAN": 401.25, "HSE06": 401.25, "PBEsol": 401.32}, "shifts": [{"from": "the substrate's own line", "eV": {"r²SCAN": 0.83, "HSE06": 0.81, "PBEsol": 0.76}, "initial-state_part_in_r²SCAN_eV": 0.45, "final-state_part_in_r²SCAN_eV": 0.38}], "in_r²SCAN": {"bader_charge_without_and_with_the_hole_e": [-2.01, -1.58], "correction_for_the_hole's_images_already_included_eV": 2.22}}], "agreement_of_the_functionals": {"shifts_whose_sign_they_agree_on": 7, "shifts_whose_sign_they_disagree_on": 0, "their_mean_span": "0.04 eV, or 3% of the shifts' mean size"}, "clean_face's_top_atoms'_binding_energies_in_r²SCAN_eV": ["N bonded to 2 H and Si, 0.0 Å deep: 402.16", "Si bonded to 4 N, 1.4 Å deep: 104.83", "N bonded to H and 2 Si, 1.5 Å deep: 400.95", "N bonded to 3 Si, 1.2 Å deep: 400.59", "Si bonded to 4 N, 2.9 Å deep: 104.71", "N bonded to 3 Si, 2.9 Å deep: 400.64"], "structure": {"about": "In Å, with z along the outward normal. The atoms with lines are numbered, and the rest of the species and the slab's nearest atoms follow.", "cell_ang": [[13.158, 0.0, 0.0], [-6.579, 11.395, 0.0], [0.0, 0.0, 24.0]], "atoms": ["Si1 0.00 0.00 0.00", "N2 0.44 -1.40 0.92", "C3 -1.71 0.56 0.52", "C4 2.52 0.83 0.66", "N5 0.09 -0.42 -1.67", "H -1.74 0.86 1.57", "H -2.37 -0.31 0.42", "H -2.14 1.37 -0.08", "N 1.13 1.23 0.48", "C 0.78 2.36 1.31", "H 2.74 0.57 1.71", "H 2.74 -0.05 0.05", "H 3.20 1.63 0.37", "H 0.93 2.16 2.39", "H -0.26 2.64 1.17", "H 1.40 3.24 1.07", "C 0.50 -1.24 2.36", "C 0.14 -2.77 0.56", "H 0.71 -0.20 2.62", "H 1.29 -1.86 2.79", "H -0.45 -1.52 2.85", "H 0.16 -2.90 -0.52", "H -0.86 -3.09 0.93", "H 0.88 -3.45 1.00", "H 0.00 -1.42 -1.85", "Si -0.39 0.44 -3.10", "H 1.93 2.76 -0.93", "H -3.20 -0.42 -1.61", "H 4.17 0.30 -1.60", "H -1.22 3.22 -0.88", "H 1.07 -3.00 -2.58", "H -1.35 -4.59 -0.90", "H 2.25 0.05 -2.51", "H -2.44 1.33 -2.53", "H 1.97 -4.75 -0.88", "N -1.77 3.35 -1.72", "H 3.36 3.36 -1.58", "H -4.60 -0.95 -0.87", "N 0.26 -2.87 -3.20", "N -1.81 -4.33 -1.75", "N 2.38 3.17 -1.74", "N 4.80 -0.48 -1.73", "N 0.26 2.02 -2.98", "H 5.30 -0.69 -0.87", "N -4.18 -0.65 -1.73", "N -2.09 0.65 -3.20", "N 0.02 -0.41 -4.57", "H -2.47 -3.58 -1.60"]}, "run_times": ["the ground state of a slab in VASP, in PBEsol and then r²SCAN and then HSE06, with its answer to a field (181 atoms): 1,792 s on 16 vCPUs (Intel Xeon).", "a core hole of a slab in VASP, in PBEsol and then r²SCAN and then HSE06, 5 runs (181 atoms): 853 to 1,223 s each on 16 vCPUs (AMD EPYC, Intel Xeon)."]}